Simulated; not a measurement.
{"formula": "BaCaZnS3", "space_group": "Cmcm", "property": "elastic stiffness", "method": {"name": "r²SCAN, from the stresses under strains of about 1% with the atoms relaxed, at 0 K", "program": "dft", "known_error": "In our tests of r²SCAN on semiconductors and insulators without moments, the bulk modulus was typically 6% from the measured one (167 crystals), and the shear modulus 4%, mostly too high (57)."}, "notes": ["The constants are the independent ones, in Voigt's notation, with x along a and y in the plane of a and b.", "The remaining notes are on the crystal's structure and ground state.", "The gap in r²SCAN is typically 20 to 30% too narrow, by our tests."], "values": {"bulk_modulus_GPa": null, "shear_modulus_GPa": null, "young_modulus_GPa": null, "poisson_ratio": null, "elastically_stable": false, "elastic_constants_GPa": {"C11": 99.3, "C12": 34.3, "C13": 18.8, "C22": 76.1, "C23": 18.1, "C33": 67.4, "C44": -6.2, "C55": 32.0, "C66": 36.7}, "density_g_per_cm3": 3.81}, "structure": {"cell": {"a": 4.081, "b": 13.657, "c": 10.604}, "sites": [["Ba", "4c", 0, 0.2538, 0.25], ["Ca", "4a", 0, 0, 0], ["Zn", "4c", 0, 0.5349, 0.25], ["S", "4c", 0, 0.935, 0.25], ["S", "8f", 0, 0.3671, 0.5731]], "relaxed_in": "r²SCAN", "starting_structure": "a calculated one from the Open Quantum Materials Database"}, "ground_state": {"method": "r²SCAN", "program": "dft", "energy_above_hull_meV_per_atom": 23, "magnetic_order": "none"}, "notes_on_the_results": {"notes": ["The crystal is mechanically unstable, and has no moduli: the strain ε₄ lowers its energy."]}, "run_times": {"this_property": ["r²SCAN relaxation in a fixed cell for the elastic constants, 7 runs (12 atoms, 80 k-points): from 7 s (1 step) to 17 s (6 steps) on 16 vCPUs (AMD EPYC), summing to 85 s."]}}